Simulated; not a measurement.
{"formula": "La8NiSn2", "space_group": "C2/m", "property": "orbital make-up of the electronic states", "method": {"name": "r²SCAN, with Löwdin's projections of the states", "program": "our DFT code", "known_error": "In our tests on 61 crystals, our DFT code and VASP agreed within 0.05 eV on a centre and 1 point on a share nine times in ten, but another choice of orbitals often changes a share by 10 to 60% of itself, and typically moves a centre by 0.1 eV, or by 0.3 for an early metal's d and 0.7 for a metal's p."}, "notes": ["Our DFT code projects the states on free atoms' orbitals, made orthogonal by Löwdin's method, and our own script averages over energy, so counts and shares are approximate.", "A shell's centre is the mean energy of the middle 80% of its filled states, over all its element's atoms, and its marks are the means around their 10% and 90% points. Its count includes its share of the bonds, so a formally empty shell has one too.", "Energies are from the Fermi level, and states are counted down to −12 eV, or −17 for La 5d, Sn 5s and Sn 5p. A shell may have gaps between its marks, so its centre is a mean and needn't be a level. Weight in a distant band can pull a mark far out, and the centre too.", "Densities of states are of both spins, and are converged to about 5%, except beside narrow peaks and in dips. Those at the Fermi level are averaged over about 0.1 eV, so beside a steep edge they take in its tail.", "The rest of the states lies in shells that aren't named, such as most elements' outer s, or in no orbital, as between the atoms. Most metals' empty p shells aren't projected on, so their neighbours' counts and shares take in part of that weight.", "The d shell of La is wide enough to take in part of the neighbours' states, so its weight in the filled states and at the Fermi level can be too high.", "The f shell of La is empty in the free atom, so its count is mixed in from other states, and its weight in the filled states and at the Fermi level depends much on the projection.", "These states are calculated without spin–orbit coupling, which would split Sn 5p."], "values": {"filled_shells": {"La 5d": {"electrons_per_atom": 2.3, "centre_eV": -1.43, "lower_mark_eV": -3.6, "upper_mark_eV": -0.3}, "La 4f": {"electrons_per_atom": 0.2, "centre_eV": -1.12, "lower_mark_eV": -2.6, "upper_mark_eV": -0.2}, "Ni 3d": {"electrons_per_atom": 8.8, "centre_eV": -2.24, "lower_mark_eV": -2.7, "upper_mark_eV": -1.5}, "Sn 5s": {"electrons_per_atom": 1.3, "centre_eV": -7.25, "lower_mark_eV": -7.4, "upper_mark_eV": -6.8}, "Sn 5p": {"electrons_per_atom": 2.8, "centre_eV": -2.03, "lower_mark_eV": -2.7, "upper_mark_eV": -1.1}}, "states_at_the_fermi_level_per_eV_per_atom": 0.84, "mean_states_per_eV_per_atom_in_ranges_from_the_fermi_level": {"−1.5 to 0 eV": 0.85, "−0.3 to 0 eV": 0.91, "0 to 0.3 eV": 1.13, "0 to 1.5 eV": 1.47}, "shares_at_the_fermi_level_percent": {"La 5d": 74, "La 4f": 8, "Sn 5p": 4, "Ni 3d": 3, "the rest": 10}, "states_at_the_fermi_level_per_eV_per_atom_of_its_element": {"La 5d": 0.86, "La 4f": 0.096, "Ni 3d": 0.31, "Sn 5s": 0.021, "Sn 5p": 0.17}}, "structure": {"cell": {"a": 19.137, "b": 5.546, "c": 6.842, "beta": 108.97}, "sites": [["La", "4i", 0.0853, 0, 0.7647], ["La", "4i", 0.1473, 0, 0.3439], ["La", "4i", 0.2796, 0, 0.8363], ["La", "4i", 0.4961, 0, 0.7777], ["Ni", "2a", 0, 0, 0], ["Sn", "4i", 0.3327, 0, 0.3616]], "relaxed_in": "r²SCAN", "starting_structure": "a calculated one from the Alexandria database"}, "ground_state": {"method": "r²SCAN", "program": "our DFT code", "energy_above_hull_meV_per_atom": 34, "magnetic_order": "none"}, "notes_on_the_results": {"notes": ["Within 1.5 eV of the Fermi level the density of states, per eV and atom and averaged over about 0.1 eV, is highest (2.97) at the upper end of that range. Within 1.5 eV of the Fermi level it is lowest (0.22) at −1.40 eV."]}, "run_times": {"this_property": ["Our DFT code, r²SCAN single point with density of states (11 atoms, 294 k-points, 1,690-point k-mesh for the density of states): 82 s on 16 vCPUs (AMD EPYC)."]}}